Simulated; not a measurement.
{"formula": "BaGa2TeO6", "space_group": "C2/c", "property": "electric field gradients and quadrupole couplings", "method": {"name": "r²SCAN", "program": "dft", "known_error": "In our tests on 74 crystals, 83 quadrupole couplings of various elements lay typically 10% from the measured ones, and within 25% four times in five, though small ones can be far off."}, "notes": ["The gradients are for atoms at rest. Vzz is the tensor's principal value of largest size. A coupling is the size of eQVzz/h, for the isotope's tabulated quadrupole moment Q (Stone, IAEA, INDC(NDS)-0833, 2021). A site's number counts its element's sites in the structure's order.", "Spin–orbit coupling is left out, which can move the gradients at and beside Te. In our tests it moved some heavy elements' by next to nothing, and Bi's in Bi₂Se₃ by over half.", "The remaining notes are on the crystal's structure and ground state.", "The gap in r²SCAN is typically 20 to 30% too narrow, by our tests."], "caution": "Some of these results are doubtful; see the notes after them.", "structure": {"cell": {"a": 10.801, "b": 10.043, "c": 6.039, "beta": 107.36}, "sites": [["Ba", "4e", 0, 0.1554, 0.25], ["Ga", "8f", 0.2222, 0.0924, 0.816], ["Te", "4e", 0, 0.6346, 0.25], ["O", "8f", 0.1098, 0.3542, 0.0951], ["O", "8f", 0.1155, 0.2403, 0.6821], ["O", "8f", 0.1705, 0.0149, 0.0518]], "relaxed_in": "r²SCAN", "starting_structure": "a calculated one from the Alexandria database"}, "values": {"sites": {"Ba": {"Vzz_1e21_V_per_m2": -7.51, "asymmetry": 0.84, "isotope": "137Ba", "quadrupole_coupling_size_MHz": 42.9, "highest_NQR_line_MHz": 23.8}, "Ga": {"Vzz_1e21_V_per_m2": 6.11, "asymmetry": 0.61, "Vzz_axis": "at 81° to its shortest bond (to O)", "isotope": "69Ga", "quadrupole_coupling_size_MHz": 25.2, "highest_NQR_line_MHz": 13.4}, "Te": {"Vzz_1e21_V_per_m2": -43.5, "asymmetry": 0.28}, "O1": {"Vzz_1e21_V_per_m2": 8.55, "asymmetry": 0.56, "isotope": "17O", "quadrupole_coupling_size_MHz": 5.29, "highest_NQR_line_MHz": 1.51}, "O2": {"Vzz_1e21_V_per_m2": 12.8, "asymmetry": 0.27, "isotope": "17O", "quadrupole_coupling_size_MHz": 7.95, "highest_NQR_line_MHz": 2.35}, "O3": {"Vzz_1e21_V_per_m2": 10.3, "asymmetry": 0.32, "isotope": "17O", "quadrupole_coupling_size_MHz": 6.4, "highest_NQR_line_MHz": 1.88}}}, "ground_state": {"method": "r²SCAN", "program": "dft", "energy_above_hull_meV_per_atom": 74, "magnetic_order": "none"}, "notes_on_the_results": {"notes": ["By Löwdin's projections, Ga's p orbital along the axis of Vzz holds 0.42 electrons, and the two across it 0.44 each on average. These counts move charge from anions to cations, so they compare only between sites with like neighbours, and to about 0.03 electron. In our tests an imbalance of under 0.2 electron followed the gradient poorly.", "Where the asymmetry is near 1, Vzz's sign and axis say little."]}, "run_times": {"this_property": ["r²SCAN single point with electric field gradients (20 atoms, 120 k-points): 18 s on 16 vCPUs (AMD EPYC).", "r²SCAN single point (20 atoms, 120 k-points): 15 s on 16 vCPUs (AMD EPYC).", "Together these used 8.8 vCPU-minutes."]}}